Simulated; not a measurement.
{"step": "COOH* → CO2* + H*", "face": "Al₃Sc(111)", "about": "Part of a network of reactions for the thermal atomic layer deposition of Al3Sc on itself. The slab was cut from the crystal at rev-vdW-DF2's lattice (a = 4.094 Å), and is 7.3 Å thick, with its lowest 50% of atoms held and Al and Sc outermost. In rev-vdW-DF2 it had the lowest surface energy of 9 endings of 5 low-index faces that aren't polar, each in its smallest cell, at chemical potentials midway between those of the film's equilibria with its two neighbouring solids. In rev-vdW-DF2's tests of this slab with Cl, CO and an adatom, a finer k-mesh than the energies' moved an energy of adsorption by up to 0.03 eV (2.3%), a wider cell (where the site was the same) by 0.04 eV (2.8%), and more held layers by 0.11 eV (7.6%), where the percentages are of those energies' mean size.", "method": "Plane-wave PAW DFT in our DFT code. rev-vdW-DF2 made the structures and vibrations, from starts that learned potentials proposed, and r²SCAN+rVV10, optB88-vdW and RPBE are single points on those structures. optB88-vdW is close kin to rev-vdW-DF2, so their agreement shows little, and RPBE has no dispersion, so it binds large fragments too weakly. A star marks what is adsorbed. Each fragment is alone in its cell on a clean face, where a film that grows is crowded and rough. Energies are electronic, with no zero-point energy unless they say so. The slab is Al48Sc16, with its lowest 32 atoms held, in a cell of 1.16 nm² by 22.5 Å, with a dipole correction. Its k-mesh is 2×2 shifted for structures and 3×3 shifted for energies, which are extrapolated from a Gaussian smearing of 0.2 eV. Each energy had a search for lower electronic states. rev-vdW-DF2's also tested for a magnet, and the other methods have spin only where it found one. Wavenumbers are with the slab held still, so by the reduced mass the stretch of a bond to one of its atoms is too low, by up to about half where that atom is much the lighter. Reactants and products are each at their lowest found, and apart, from runs that aren't among those timed here. Atoms count as bonded within 1.22 times the sum of their covalent radii plus 0.1 Å, and hollows of different stacking aren't told apart.", "search": "The learned potential PET-MAD began 18 scans and 40 guesses with the bonds half made, and refined the lowest, which it also tried at 24 other places. Another learned potential climbed from 32 copies of the lowest tops. DFT tried 3 of the lowest paths, and a lower one may exist. Moves between sites and conformers are taken to be faster than the step. One calculator jumped between all these structures, which is the likely cause of any warning on its trajectory's energy.", "known_errors": ["Against 15 barriers of small molecules on Ru, Rh, Ir and NiAl, derived from measurements (three are those of functionals that match molecular beams, one of them RPBE), the mean absolute error was 0.41 eV (46% of the mean size) in rev-vdW-DF2, 0.50 (55%) in r²SCAN+rVV10, 0.35 (39%) in optB88-vdW and 0.16 (18%) in RPBE. On average rev-vdW-DF2 put the 7 from the gas 0.56 eV (77%) too low, the 5 splittings on the surface 0.29 eV (31%) too low and the 3 recombinations 0.28 eV (22%) too high. In rev-vdW-DF2, 29 differences between them of over 0.2 eV (0.87 on average) were 58% off, and 86% had the right sign. So rev-vdW-DF2 missed our pass mark (0.2 eV and 25%, with differences under 50% off and 85% right in sign). RPBE met it. Trends between faces are barely tested. No measured case had a halogen, a precursor or a large ligand, or was on Mo or a silicide.", "A random 162 steps were searched again on PET-MAD alone, about three times as hard and from another seed. In rev-vdW-DF2 its top was over 0.1 eV lower (about 14% of a typical barrier) in 24, and that much higher in 11. Only 10 of the lower ones were converged saddles that lead to the products, and those were at most 0.5 eV lower.", "As a test of the program alone, VASP made r²SCAN+rVV10 single points on the same structures for 1099 steps of smaller fragments without spin. Its barriers differed from our DFT code's by a mean 0.004 eV (0.6% of their mean size), and by at most 0.03."], "outcome": "The top is a saddle that was converged on DFT's forces, with a negative curvature along its mode. DFT relaxations from its two sides gave the structures before and after it. Those could stop at 0.05 eV/Å, so either may be a shelf and no true minimum.", "top_above_the_reactants_eV": {"rev-vdW-DF2": 0.71, "r²SCAN+rVV10": 0.84, "optB88-vdW": 0.74, "RPBE": 0.62, "range": "0.22 eV, 30% of their mean size (0.13 eV without RPBE)"}, "reaction_energy_eV": {"rev-vdW-DF2": -0.86, "r²SCAN+rVV10": -0.85, "optB88-vdW": -0.96, "RPBE": -0.54, "range": "0.42 eV, 52% of their mean size (0.11 eV without RPBE)", "signs": "agree"}, "rates": {"about": "By transition-state theory, at kT/h over the highest in free energy of the top and the two sides, with no tunnelling, diffusion or count of equivalent paths. Where two fragments meet, a constant is per site, and is to be multiplied by both coverages. The adsorbate's atoms vibrate harmonically on a rigid slab, with imaginary modes and those under 50 cm⁻¹ raised to that, which understates the entropy of what is loosely bound.", "°C": [200, 300, 400], "forward": {"rev-vdW-DF2_zero_point_change_to_the_top_eV": -0.19, "rev-vdW-DF2_prefactor_over_the_top_at_300_°C_per_s": "1.2e+13", "log10_rate_constant_per_s": {"rev-vdW-DF2": [7.5, 8.5, 9.3], "r²SCAN+rVV10": [6.1, 7.4, 8.3], "optB88-vdW": [7.2, 8.3, 9.1], "RPBE": [8.4, 9.3, 9.9], "range": [2.3, 1.9, 1.6], "range_without_RPBE": [1.4, 1.1, 1.0]}}, "backward": {"rev-vdW-DF2_zero_point_change_to_the_top_eV": -0.05, "rev-vdW-DF2_prefactor_over_the_top_at_300_°C_per_s": "6.2e+13", "log10_rate_constant_per_s": {"rev-vdW-DF2": [-2.6, 0.4, 2.4], "r²SCAN+rVV10": [-3.8, -0.6, 1.6], "optB88-vdW": [-3.9, -0.7, 1.5], "RPBE": [1.8, 4.0, 5.5], "range": [5.7, 4.7, 4.0], "range_without_RPBE": [1.3, 1.1, 0.9]}}}, "in_rev-vdW-DF2": {"apart": {"COOH*": "O to 1 Al and 1 Sc; C to 1 Al and 1 Sc", "H*": "H to 2 Al and 1 Sc", "CO2*": "O to 1 Al and 1 Sc (×2); C to 1 Al and 1 Sc"}, "along_the_path": {"before": {"eV_against_the_top_on_the_structures_mesh": -0.63, "parting_O3–H4_Å": 0.99, "bonded": "O to 1 Sc; C to 1 Al and 1 Sc"}, "top": {"eV_against_the_top_on_the_structures_mesh": 0.0, "parting_O3–H4_Å": 1.38, "bonded": "O to 1 Sc; C to 1 Al and 1 Sc"}, "after": {"eV_against_the_top_on_the_structures_mesh": -0.93, "parting_O3–H4_Å": 2.56, "bonded": "O to 1 Sc; C to 1 Al and 1 Sc; H to 2 Al and 1 Sc"}}, "at_the_top": {"bonds_to_the_slab_Å": {"O1–Sc(s)": [2.1], "C2–Al(s)": [2.17], "C2–Sc(s)": [2.37]}, "own_bonds_Å": {"O1–C2": 1.27, "C2–O3": 1.28}, "bader_charge_e": -1.56, "bader_charges_e": {"O1": -1.15, "C2": 0.87, "O3": -1.04, "H4": -0.24}, "work_function_eV": {"clean": 4.43, "with_it": 4.91}, "d_band_centre_of_the_bonded_atoms_when_clean_eV": 1.95, "largest_move_of_a_slab_atom_Å": 0.34, "wavenumbers_cm-1": "1394i 96 146 157 277 334 416 713 727 1093 1207 1482", "structure_Å": "O1 0.00 0.00 2.12; C2 0.40 -1.12 1.65; O3 0.55 -2.18 2.35; H4 0.86 -3.11 1.39; Sc(s) -0.16 0.61 0.11; Al(s) 1.35 -1.76 -0.19"}}, "run_times": ["a search for a fragment's poses with the learned potential PET-MAD (68 atoms): 601 s on 16 vCPUs (Intel Xeon).", "a search for a step's saddles with the learned potential PET-MAD (68 atoms): 884 s on 16 vCPUs (Intel Xeon).", "rev-vdW-DF2 search for a saddle and its ends in our DFT code, with the learned potential PET-MAD choosing the steps (68 atoms): 327 s on 16 vCPUs (AMD EPYC).", "rev-vdW-DF2 relaxation of a slab in our DFT code (64 atoms): 17 s on 16 vCPUs (AMD EPYC).", "rev-vdW-DF2 single point on a slab in our DFT code, with a search for lower electronic states, 3 runs (64 to 68 atoms): 12 to 639 s each on 16 vCPUs (AMD EPYC, Intel Xeon).", "r²SCAN+rVV10 single point on a slab in our DFT code, with a search for lower electronic states, 2 runs (64 to 68 atoms): 63 to 69 s each on 16 vCPUs (AMD EPYC).", "optB88-vdW single point on a slab in our DFT code, with a search for lower electronic states, 2 runs (64 to 68 atoms): 29 to 116 s each on 16 vCPUs (AMD EPYC, Intel Xeon).", "RPBE single point on a slab in our DFT code, with a search for lower electronic states, 2 runs (64 to 68 atoms): 18 to 25 s each on 16 vCPUs (AMD EPYC).", "searches for saddles and their ends with a learned potential, and not DFT (68 atoms): 14 s on one shared H100.", "rev-vdW-DF2 force constants of an adsorbate by finite differences in our DFT code (68 atoms): 229 s on 16 vCPUs (AMD EPYC)."]}